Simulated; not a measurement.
{"formula": "Li2Sb(CO3)(PO4)", "space_group": "P2_1/m", "property": "Mössbauer parameters", "of": {"nucleus": "121Sb"}, "method": {"name": "r²SCAN", "program": "dft", "known_error": "In our tests its isomer shifts missed 16 measured ones by 0.5 mm/s on average, and its quadrupole couplings missed 83 measured ones of various elements, three of them Sb's, by 10% in the median."}, "notes": ["The parameters are for atoms at rest. Velocities are for the γ ray of 37.13 keV. The coupling is eQVzz, for the ground level's tabulated quadrupole moment Q of −543 mb (Stone, IAEA, INDC(NDS)-0833, 2021).", "The isomer shift is against InSb, from the density at the nucleus by a straight line that is fitted to the measured shifts of 16 sites. In our tests that line put InSb itself at +0.47 mm/s, and not at zero. How well it ranks similar crystals hasn't been tested.", "Spin–orbit coupling is left out, which can move the gradients at and beside Sb. In our tests it moved some heavy elements' by next to nothing, and Bi's in Bi₂Se₃ by over half.", "The remaining notes are on the crystal's structure and ground state.", "The gap in r²SCAN is typically 20 to 30% too narrow, by our tests."], "caution": "The crystal's structure or ground state is in some doubt; see the notes after the results.", "structure": {"cell": {"a": 5.073, "b": 6.613, "c": 9.304, "beta": 95.19}, "sites": [["Li", "4f", 0.229, 0.0529, 0.2046], ["Sb", "2e", 0.1682, 0.25, 0.6376], ["C", "2e", 0.1575, 0.25, 0.9191], ["P", "2e", 0.7568, 0.25, 0.3672], ["O", "2e", 0.1245, 0.25, 0.05], ["O", "2e", 0.3806, 0.25, 0.8643], ["O", "2e", 0.4711, 0.25, 0.307], ["O", "2e", 0.7787, 0.25, 0.5359], ["O", "2e", 0.9481, 0.25, 0.8196], ["O", "4f", 0.0866, 0.5651, 0.6824]], "relaxed_in": "r²SCAN", "starting_structure": "a calculated one from the Materials Project"}, "values": {"sites": {"Sb": {"isomer_shift_mm_per_s": -5.62, "quadrupole_coupling_mm_per_s": 12.38, "Vzz_1e21_V_per_m2": -28.2, "asymmetry": 0.17, "Vzz_axis": "at 17° to its shortest bond (to O)"}}}, "ground_state": {"method": "r²SCAN", "program": "dft", "energy_above_hull_meV_per_atom": 41, "magnetic_order": "none"}, "notes_on_the_results": {"notes": ["By Löwdin's projections, Sb's valence shell holds 1.74 s and 1.76 p electrons, of which the p orbital along the axis of Vzz holds 0.76 electrons, and the two across it 0.50 each on average. These counts move charge from anions to cations, so they compare only between sites with like neighbours, and to about 0.03 electron. In our tests such counts followed large changes of a gradient, but not always those of about 10%. In a few test crystals an s electron was worth about −19 mm/s of shift, and a p electron +1.", "The remaining notes are on the crystal's structure and ground state.", "The crystal's relaxation moved far from the starting structure.", "Learned potentials relaxed some other structures of this formula and put them higher, and DFT didn't calculate them, so one may still be lower."]}, "run_times": {"this_property": ["r²SCAN single point with electric field gradients (24 atoms, 120 k-points): 11 s on 16 vCPUs (Intel Xeon).", "r²SCAN single point (24 atoms, 120 k-points): 16 s on 16 vCPUs (Intel Xeon).", "Together these used 7.2 vCPU-minutes."]}}